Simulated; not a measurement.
{"series": "infrared bands: on α-cristobalite SiO₂(101) with 4.9 single silanols per nm²: a precursor of Mo binds at O–H and loses NMe₂ as HNMe₂", "what_changes": "the rest of the precursor", "about": "These values are gathered from the members' own records, and the series may have further members that aren't given here. A pair of members is compared in the methods that have both. The methods disagree on it if two put it in opposite orders, each by more than any stated margin, and it's otherwise too close to tell if one is within that margin. Signs are counted likewise. A percentage is null where the mean size is within the margin. Agreement between methods doesn't show that they're right.", "quantities": [{"quantity": "the harmonic wavenumber of the mean C–H stretch of CH₃ on N, after the step, in cm⁻¹", "methods_and_checks": ["Plane-wave PAW DFT on slabs in VASP 6.6.1, with each method's force constants at its own minimum, for the atoms around the named group alone. In the quantity's name, M stands for an added group's central atom, A for one of the face's own atoms other than C, N, O or a chalcogen, and Hal for a halogen. A mean is over r²SCAN+rVV10's modes of that motion, by our code's assignment, whatever their phase or intensity, so neither it nor a highest mode need be where a member's band peaks. The other methods' modes are matched to those. Anharmonicity, which these values lack, lowers a stretch of H by about 4%, or more if it's hydrogen-bonded. Against 27 measured bands of groups on oxides and nitrides, mostly as powders or films, r²SCAN+rVV10's wavenumbers (with anharmonicity for stretches of H, and otherwise harmonic) are a median 1.5% off, or 27 cm⁻¹, with 11 too high. 25 are within 6%, and the worst is 9% off. Of 24 differences of 20 cm⁻¹ or more between like bands, 19 have the right sign, and their median error is 60%. 2 more measured bands couldn't be matched with a calculated one. 1 hadn't finished, and couldn't turn the verdict. That missed our marks, which were a median of 2.5%, nine in ten within 6%, four signs in five, and differences to 50%."], "members": [{"member": "Mo(NMe₂)₄", "r²SCAN+rVV10": 3022.0, "rev-vdW-DF2": 2939.0, "PBEsol": 2939.0}, {"member": "Mo(NtBu)₂(NMe₂)₂", "r²SCAN+rVV10": 3028.0, "rev-vdW-DF2": 2939.0, "PBEsol": 2959.0}], "agreement": {"margin": 10.0, "all methods": {"on_each_member's_sign": {"agree": 2, "disagree": 0}, "on_each_pair's_order": {"agree": 0, "disagree": 0, "too_close_to_tell": 1}}, "rev-vdW-DF2 against r²SCAN+rVV10": {"on_each_member's_sign": {"agree": 2, "disagree": 0}, "on_each_pair's_order": {"agree": 0, "disagree": 0, "too_close_to_tell": 1}, "mean_difference": -86.0, "mean_absolute_difference_as_percent_of_the_mean_size": 2.8, "mean_absolute_difference_in_changes_between_members_as_percent_of_their_mean_size": null}, "PBEsol against r²SCAN+rVV10": {"on_each_member's_sign": {"agree": 2, "disagree": 0}, "on_each_pair's_order": {"agree": 0, "disagree": 0, "too_close_to_tell": 1}, "mean_difference": -76.0, "mean_absolute_difference_as_percent_of_the_mean_size": 2.5, "mean_absolute_difference_in_changes_between_members_as_percent_of_their_mean_size": null}}}, {"quantity": "the harmonic wavenumber of the mean umbrella of CH₃ on N, after the step, in cm⁻¹", "methods_and_checks": ["Plane-wave PAW DFT on slabs in VASP 6.6.1, with each method's force constants at its own minimum, for the atoms around the named group alone. In the quantity's name, M stands for an added group's central atom, A for one of the face's own atoms other than C, N, O or a chalcogen, and Hal for a halogen. A mean is over r²SCAN+rVV10's modes of that motion, by our code's assignment, whatever their phase or intensity, so neither it nor a highest mode need be where a member's band peaks. The other methods' modes are matched to those. Anharmonicity, which these values lack, lowers a stretch of H by about 4%, or more if it's hydrogen-bonded. Against 27 measured bands of groups on oxides and nitrides, mostly as powders or films, r²SCAN+rVV10's wavenumbers (with anharmonicity for stretches of H, and otherwise harmonic) are a median 1.5% off, or 27 cm⁻¹, with 11 too high. 25 are within 6%, and the worst is 9% off. Of 24 differences of 20 cm⁻¹ or more between like bands, 19 have the right sign, and their median error is 60%. 2 more measured bands couldn't be matched with a calculated one. 1 hadn't finished, and couldn't turn the verdict. That missed our marks, which were a median of 2.5%, nine in ten within 6%, four signs in five, and differences to 50%."], "members": [{"member": "Mo(NMe₂)₄", "r²SCAN+rVV10": 1425.0, "rev-vdW-DF2": 1386.0, "PBEsol": 1361.0}, {"member": "Mo(NtBu)₂(NMe₂)₂", "r²SCAN+rVV10": 1435.0, "rev-vdW-DF2": 1395.0, "PBEsol": 1370.0}], "agreement": {"margin": 10.0, "all methods": {"on_each_member's_sign": {"agree": 2, "disagree": 0}, "on_each_pair's_order": {"agree": 0, "disagree": 0, "too_close_to_tell": 1}}, "rev-vdW-DF2 against r²SCAN+rVV10": {"on_each_member's_sign": {"agree": 2, "disagree": 0}, "on_each_pair's_order": {"agree": 0, "disagree": 0, "too_close_to_tell": 1}, "mean_difference": -39.5, "mean_absolute_difference_as_percent_of_the_mean_size": 2.8, "mean_absolute_difference_in_changes_between_members_as_percent_of_their_mean_size": null}, "PBEsol against r²SCAN+rVV10": {"on_each_member's_sign": {"agree": 2, "disagree": 0}, "on_each_pair's_order": {"agree": 0, "disagree": 0, "too_close_to_tell": 1}, "mean_difference": -64.5, "mean_absolute_difference_as_percent_of_the_mean_size": 4.5, "mean_absolute_difference_in_changes_between_members_as_percent_of_their_mean_size": null}}}]}